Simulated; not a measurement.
{"formula": "SrNiCuGe", "space_group": "R3m", "property": "plasma frequency and Fermi velocity", "method": {"name": "r²SCAN", "program": "The DFT code and BoltzTraP2 26.3.1", "known_error": "In our tests on 28 metals, its plasma frequencies missed the measured ones by 13% in the median and were mostly too high, most of all in the magnets Fe and FeSn, at 1.7 and 2.6 times the measured."}, "notes": ["BoltzTraP2 interpolated the bands from 786 irreducible k-points. The sums over the Fermi surface are at 300 K, without spin–orbit coupling. The plasma frequency is Drude's, unscreened. All electrons are taken to have one mean free path λ, which isn't calculated. Correlations that make electrons heavier are left out."], "values": {"plasma_frequency_eV": 4.84, "rms_fermi_velocity_1e5_m_per_s": 6.23, "resistivity_times_mean_free_path_1e-16_ohm_m2": 14.6, "lowest_plasma_frequency_eV": 1.32, "highest_plasma_frequency_eV": 5.86, "resistivity_times_mean_free_path_along_best_axis_1e-16_ohm_m2": 10.1, "resistivity_times_mean_free_path_along_worst_axis_1e-16_ohm_m2": 117}, "structure": {"cell": {"a": 4.148, "c": 15.838}, "sites": [["Sr", "3a", 0, 0, 0], ["Ni", "3a", 0, 0, 0.1875], ["Cu", "3a", 0, 0, 0.8104], ["Ge", "3a", 0, 0, 0.5113]], "relaxed_in": "r²SCAN", "starting_structure": "a calculated one from the Alexandria database"}, "ground_state": {"method": "r²SCAN", "program": "dft", "energy_above_hull_meV_per_atom": 63, "magnetic_order": "none"}, "notes_on_the_results": {"notes": ["The plasma frequency is 5.86 eV in the ab plane and 1.32 along c, with a root mean square of 4.84. On their own k-mesh, these sums have 0.46 states per eV and atom at the Fermi level.", "The resistivity times λ is 10.1 × 10⁻¹⁶ Ω m² in the ab plane and 117 along c, with a harmonic mean of 14.6."]}, "run_times": {"this_property": ["r²SCAN single point with band energies, 4 runs (4 atoms, 675 k-points): from 15 s (bands at 133 k-points) to 30 s (bands at 320 k-points) on 4 vCPUs (AMD EPYC), summing to 93 s.", "r²SCAN single point with band energies (4 atoms, 675 k-points, bands at 786 k-points): 8 s on 16 vCPUs (AMD EPYC).", "BoltzTraP2, band interpolation and Boltzmann transport, 3 runs (4 atoms, 3 bands): from 8 s (133 irreducible k-points) to 8 s (786 irreducible k-points) on 4 vCPUs (Intel Xeon), summing to 24 s.", "Together these used 9.9 vCPU-minutes."]}}